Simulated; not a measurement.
{"film": "amorphous In–Zn oxide (In:Zn = 1:3)", "defect": "an oxygen vacancy", "method": "Plane-wave PAW DFT in VASP 6.6.1, with the potentials In_d, Ga_d_GW, Zn, O and H, at 450 eV, in a periodic amorphous cell of about 72 metal atoms, made self-consistent at the one k-point (¼, ¼, ¼). Each run begins with a rough one in PBEsol, which in a charged cell gives a BRMIX warning, as it starts from neutral atoms. Every run is a single point at a structure that r²SCAN relaxed in our DFT code, in a cell that a learned potential had quenched. A defect's structure is a minimum from a search about one site. It needn't be the lowest there, nor its charge the stable one. The cell has one defect for about 100 O, and a uniform background cancels any charge. Its O are matched to the perfect film's by the least movement, which also names any vacant site, and a distance from the defect is from the nearest of that site and its H. r²SCAN and LAK are meta-GGAs, and HSE06 is a screened hybrid. A quadrupole coupling, as NMR sees it, is C_Q = eQV_zz/h, where V_zz is the largest principal value in size of the electric field gradient at the nucleus, with the atoms at rest and no spin. η is that tensor's asymmetry, from 0 to 1, and near 1 the sign of C_Q means little. Q is 2.85783 for ²H, −25.58 for ¹⁷O, 772 for ¹¹⁵In, 107 for ⁷¹Ga and 122 for ⁶⁷Zn, in mb (Pyykkö, Mol. Phys. 116, 1328, 2018), the last good to 8%. The cores are frozen, so their polarisation is left out. The atoms described are any H, any hydroxyl's O, the nearest metal to any H on metal and, where electrons are trapped, the nearby metal or pair of metals whose spheres gain most s electrons in r²SCAN. Beside an H, those must also match the metals that hold the electrons in our DFT code. If that leaves no O or no metal, the most changed one is added, which is that within 4 Å whose 1s level the defect moves most, up or down. In, Ga and Zn count as bonded to O within 2.65, 2.35 and 2.5 Å, and to H within 2.45, 2.2 and 2.25, and H to O within 1.3.", "film's_making": "The film is modelled by 7 cubic, periodic and stoichiometric cells of 153 atoms, with no surface and no hydrogen of their own. A learned potential cooled each from a melt, at 30 K/ps from 1,900 to 700 K, at no pressure. Most compositions were cooled more slowly, but those like this one then tend to crystallise. 3 more of this film's cells were dropped for beginning to crystallise. r²SCAN relaxed the cells to zero pressure, though a cube keeps a shear stress of about 1 GPa, and aged them: it put a vacancy (neutral, and +2) or a proton at each O, or a hydride beside each metal atom, relaxed, undid that and relaxed again, and kept any form that was over 0.04 eV lower with no O–O or metal–metal bond. A wider search can still find lower ones. A sputtered or ALD film isn't made so, and its structure may differ.", "known_errors": "Against PySCF's r²SCAN with all electrons in 11 small molecules, the gradients at In, Ga and Zn were on average 10 to 12% too small with the usual potentials, and 2 to 4% with semicore ones, which free the next s and p shells. With either they were about 4% too small at O, and 3% too large at H. In four cells of amorphous InGaZnO₄, semicore potentials raised In's by 10%, Ga's by 9% and Zn's by 4%. No value here is corrected for that. In five defects' cells with the usual potentials, a cutoff of 600 eV or four k-points moved an element's in r²SCAN by under 1% on average. No larger cell was tried, and no second code has repeated a film.", "lab_check": "Against seven measured couplings of Zn, Ga and O in crystalline oxides and hydroxides, r²SCAN's median miss was 20%, which misses our bar of 15%, LAK's 20% and HSE06's 18%. r²SCAN's were 20 to 26% too small at three Ga, 43% at the one Zn, and up to 17% too large at three O. With semicore potentials, which we tried afterwards, its median miss was 18%. We found none at In or H, or in a film.", "series": "Quadrupole couplings: oxygen vacancies in amorphous In–Zn oxide (In:Zn = 1:3)", "cell": {"name": "cell 7, site 83", "atoms_with_no_defect": "In18 Zn54 O81", "side_Å": 12.42, "film's_density_g/cm³": 6.03}, "charge": "0", "metals_about_the_vacant_site_in_the_perfect_film": "InZn3", "atoms_within_4_Å_of_the_defect_or_described_below,_by_their_numbers_in_this_cell,_xyz_in_Å": "the vacant site: 0.00 0.00 0.00; Zn 55: -0.16 -1.24 -0.78; Zn 33: 1.12 0.74 0.73; In 0: -2.03 0.42 0.51; Zn 66: 0.77 1.08 -2.07; O 138: -2.16 -1.26 -0.80; O 77: 2.05 1.61 -0.74; O 86: 0.34 -0.73 -2.66; Zn 37: 1.78 -2.09 1.11; O 76: -1.73 2.48 0.39; O 135: 0.61 -2.97 -0.27; O 145: 2.44 -0.32 1.86; O 93: -1.73 0.41 2.57; O 103: 1.11 2.06 2.32; O 129: -0.93 1.78 -2.70; O 101: 0.46 -2.34 2.60; Zn 46: -1.45 -0.10 -3.39; Zn 23: -0.74 2.31 2.78; Zn 41: -1.91 2.90 -1.45; Zn 21: -1.00 -1.10 3.51", "about_this_form": ["In r²SCAN this form's highest filled level lies over the conduction edge or within 0.3 eV of it, so in a larger cell the band may take its electrons."], "nuclei": [{"nucleus": "¹⁷O of atom 77", "is": "the most changed O within 4 Å", "neighbours_(and_how_many_O_each_metal_has)": "Zn at 1.92 Å (4 O), Zn at 1.95 Å (3 O), Zn at 1.98 Å (4 O), Zn at 2.05 Å (4 O)", "from_the_defect_Å": 2.71, "in_the_perfect_film": "Zn at 1.91 Å (4 O), Zn at 1.93 Å (4 O), Zn at 1.98 Å (4 O), Zn at 1.99 Å (4 O)", "moved_from_there_Å": 0.11, "in_the_perfect_film_in_r²SCAN": {"C_Q_MHz": 2.98, "η": 0.51}, "C_Q_MHz": {"r²SCAN": 3.12, "LAK": 2.86, "HSE06": 3.19}, "η": {"r²SCAN": 0.16, "LAK": 0.27, "HSE06": 0.16}}, {"nucleus": "⁶⁷Zn of atom 55", "is": "a metal with a share of the trapped electrons", "neighbours": "O at 1.96, 2.01 and 2.01 Å; nearest metal Zn at 2.80 Å", "from_the_defect_Å": 1.48, "in_the_perfect_film": "O at 1.93, 1.95, 1.97 and 2.02 Å; nearest metal Zn at 2.83 Å", "moved_from_there_Å": 0.54, "s_electrons_gained_in_r²SCAN": 0.04, "in_the_perfect_film_in_r²SCAN": {"C_Q_MHz": 17.6, "η": 0.52}, "C_Q_MHz": {"r²SCAN": 10.0, "LAK": -9.3, "HSE06": -9.5}, "η": {"r²SCAN": 0.95, "LAK": 0.93, "HSE06": 0.87}}], "other_atoms_within_4_Å": {"columns": "the atom (and its neighbours), its distance from the defect in Å, C_Q in MHz in the perfect film in r²SCAN, the same here in r²SCAN, LAK and HSE06, and η here in r²SCAN", "rows": ["Zn 33 (3 O, was 4 O) 1.53 -15.5 12.5 13.3 13.5 0.90", "In 0 (4 O, was 5 O) 2.14 192 -164 161 -175 0.99", "Zn 66 (4 O) 2.46 -22.6 -23.5 -23.6 -24.6 0.97", "O 138 (In2Zn2) 2.63 3.70 3.80 3.52 3.93 0.58", "O 86 (InZn3) 2.78 -3.35 -3.29 -3.09 -3.51 0.45", "Zn 37 (4 O) 2.96 33.1 32.1 32.7 32.0 0.16", "O 76 (InZn2, was InZn3) 3.05 3.30 3.60 3.27 3.72 0.24", "O 135 (Zn4) 3.05 -1.39 -2.33 -2.18 -2.41 0.58", "O 145 (InZn3) 3.08 3.53 4.28 4.00 4.43 0.76", "O 93 (InZn3) 3.13 -1.95 2.19 2.01 2.30 0.75", "O 103 (Zn4) 3.29 -2.05 -2.26 -2.17 -2.30 0.17", "O 129 (InZn3) 3.37 -1.60 -1.38 -1.31 -1.50 0.89", "O 101 (InZn3) 3.53 3.80 3.84 3.63 4.01 0.58", "Zn 46 (5 O, was 4 O) 3.69 -17.3 -17.4 -17.7 -17.9 0.58", "Zn 23 (4 O, was 5 O) 3.69 23.6 28.0 28.6 28.4 0.69", "Zn 41 (4 O) 3.76 16.7 17.2 17.7 17.8 0.85", "Zn 21 (4 O) 3.81 -22.7 -22.3 -22.7 -23.4 0.65"]}, "run_times": ["r²SCAN ground state, with core levels and field gradients, in VASP, 2 runs (152 to 153 atoms): 355 to 587 s each on 16 vCPUs (AMD EPYC, Intel Xeon).", "LAK ground state, with core levels and field gradients, in VASP (152 atoms): 665 s on 16 vCPUs (Intel Xeon).", "HSE06 ground state, with core levels and field gradients, in VASP (152 atoms): 3,193 s on 16 vCPUs (AMD EPYC)."]}